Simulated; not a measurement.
{"material": "amorphous B₅₁Si₄₉ oxynitride with 22% N", "family": "silicate glasses and oxynitrides", "design": {"base": "Si", "second": "B", "second_percent": 51, "third": null, "third_percent": 0, "fourth": null, "fourth_percent": 0, "nitrogen": 22}, "nominal_atomic_percent": {"B": 19.83, "N": 13.45, "O": 47.67, "Si": 19.05}, "method": "The learned potential PET-MAD-S 1.6 cooled 6 melts of about 100 atoms (starting temperature 4000 to 4400 K) at 110 to 120 K/ps, with its pressure corrected to DFT's, to 45% of their starting temperature, and then to 300 K in a few ps. r²SCAN+rVV10 then relaxed each glass's atoms and volume at 0 K. Springs kept the hot anions from pairing. So fast a quench leaves more disorder than a real glass has, and the composition may really crystallise or unmix. VASP then calculated the cells in r²SCAN+rVV10 at one k-point, without spin. A cell counts as relaxed if no force is over 0.15 eV/Å. A learned potential proposes how the ions follow a strain or a field, and directions in which it slides are pinned. That can leave one cell's modulus a fifth too high. The moduli are Voigt's averages, an upper bound. Neighbours are counted within 1.32 times the cation's usual distance to its three nearest anions, and their means are over the cations. The mean bond length averages each kind of bond's median. The formation energy is from the elements' crystals and molecules, whose runs had their own cutoff and k-meshes, with no correction. The electrons' responses are plain r²SCAN's. The spectrum is of independent electrons on a finer mesh, with the empty bands raised by HSE06's shift. Tauc's line is fitted where α is 30,000 to 100,000 per cm, and no gap is given where it ends well below the cells' lowest transitions. The index is at 633 nm, from ε∞ in a finite field, with that spectrum's dispersion.", "check_against_measurements": {"summary": "Against measurements on dense films and bulk glasses of oxides and oxynitrides, this method's mean error, and its root-mean-square error in a change, were: density 1% low and 5% (45 cases); Young's modulus 18% low and 21% (29 cases); index 1% high and 3% (34 cases); dielectric constant κ 3% low and 37% (76 cases); Tauc gap 13% low and 23% (31 cases, and 1 with no value). Over amorphous materials of all sorts, they were 1% high and 2% for 50 bond lengths, and 1% high and 13% for 53 coordination numbers. No formation energy or thermal conductivity was compared.", "properties": {"density": {"bar": "met", "least_change_taken_as_resolved": "12%"}, "Young's modulus": {"bar": "missed, with an error in a change of 21% (23% among films), against a bar of 11% and 64% for predicting no change", "least_change_taken_as_resolved": "26%"}, "refractive index": {"bar": "missed, with an error in a change of 4.1% among films, against a bar of 3.5% and 19% for predicting no change", "least_change_taken_as_resolved": "7%"}, "dielectric constant κ": {"bar": "missed, with an error in a change of 37% (45% among films), against a bar of 15% and 90% for predicting no change", "least_change_taken_as_resolved": "57%"}, "Tauc gap": {"bar": "missed, with an error in a change of 23%, against a bar of 9% and 39% for predicting no change", "least_change_taken_as_resolved": "26%"}, "mean bond length": {"bar": "missed, with an error in a change of 2.7% among films, against a bar of 2% and 22% for predicting no change", "least_change_taken_as_resolved": "4%"}, "mean coordination number": {"bar": "missed, with an error in a change of 13% (15% among films), against a bar of 10% and 69% for predicting no change", "least_change_taken_as_resolved": "17%"}}}, "caution": "Some of these results are doubtful; see the notes after them.", "density_g_per_cm3": {"mean": 2.178, "standard_error": 0.026, "cells": 6}, "youngs_modulus_gpa": {"mean": 63.455, "standard_error": 3.727, "cells": 6}, "refractive_index": {"mean": 1.562, "standard_error": 0.013, "cells": 4}, "static_dielectric_constant": {"mean": 4.177, "standard_error": 0.082, "cells": 4}, "tauc_gap_ev": {"mean": 5.756, "standard_error": 1.033, "cells": 4}, "mean_coordination": {"mean": 3.457, "standard_error": 0.015, "cells": 6}, "mean_bond_length_angstrom": {"mean": 1.541, "standard_error": 0.001, "cells": 6}, "formation_energy_ev_per_atom": {"mean": -2.297, "standard_error": 0.012, "cells": 6}, "reuss_lower_bound_on_youngs_modulus_gpa": 47.154, "neighbours": {"B": {"N": {"number": 0.983, "median_distance_angstrom": 1.453}, "O": {"number": 1.95, "median_distance_angstrom": 1.37}}, "N": {"B": {"number": 1.444, "median_distance_angstrom": 1.453}, "Si": {"number": 1.432, "median_distance_angstrom": 1.729}}, "O": {"B": {"number": 0.808, "median_distance_angstrom": 1.37}, "Si": {"number": 1.199, "median_distance_angstrom": 1.624}}, "Si": {"N": {"number": 1.009, "median_distance_angstrom": 1.729}, "O": {"number": 2.991, "median_distance_angstrom": 1.624}}}, "spectrum": {"note": "Near and below the gap it includes the defect states that so fast a quench leaves.", "photon_energy_ev": [4.8, 5.3, 5.8, 6.3, 6.8, 7.3, 7.8, 8.3, 8.8], "epsilon_2": [0.01, 0.015, 0.034, 0.14, 0.27, 0.482, 0.615, 0.742, 1.136]}, "notes_on_the_results": {"known_limit": "Over the 6 cells of amorphous B₅₁Si₄₉ oxynitride with 22% N, 9 of the 119 B atoms have only two neighbours. The learned potential's fast quench often leaves such atoms, so boron's coordination here, and the properties that depend on it, needn't be a real glass's.", "remarks": ["HSE06's highest filled and lowest empty levels at Γ, which may be a defect's, lie 5.78, 3.30, 4.40, 6.42 eV apart in the cells. It puts the six levels on each side of the gap 0.94 eV further apart, on average, than r²SCAN does.", "Tauc's line is fitted to the cells' mean r²SCAN spectrum of independent electrons, raised by that much, where α is 30,000 to 100,000 cm⁻¹. α first reaches 10,000 cm⁻¹ at 5.95 eV and 100,000 cm⁻¹ at 7.20 eV.", "The cells' own indices are 1.577, 1.589, 1.545, 1.537, and those cells' mean density is 2.162 g/cm³."]}, "run_times": ["melt and quench on the learned potential PET-MAD-S 1.6 (with VASP's single points, to correct its pressure), 6 runs (98 to 103 atoms): 6,085 to 7,356 s each on 4 vCPUs (AMD EPYC).", "r²SCAN+rVV10 relaxation in VASP, 6 runs (98 to 103 atoms): 308 to 884 s each on 16 vCPUs (AMD EPYC).", "r²SCAN response to a field in VASP, 4 runs (98 to 100 atoms): 749 to 1,493 s each on 16 vCPUs (AMD EPYC, Intel Xeon).", "r²SCAN+rVV10 force constants in VASP, 4 runs (98 to 100 atoms): 429 to 556 s each on 16 vCPUs (AMD EPYC, Intel Xeon).", "r²SCAN+rVV10 elastic constants in VASP, 6 runs (98 to 103 atoms): 616 to 1,135 s each on 16 vCPUs (AMD EPYC, Intel Xeon).", "HSE06 levels in VASP, 4 runs (98 to 100 atoms): 65 to 125 s each on 16 vCPUs (AMD EPYC, Intel Xeon).", "r²SCAN optical spectrum in VASP, 4 runs (98 to 100 atoms): 358 to 553 s each on 16 vCPUs (AMD EPYC, Intel Xeon)."]}